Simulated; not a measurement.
{"formula": "Ni2RuIr", "space_group": "I-4m2", "property": "optical response and colour of a metal", "method": {"name": "r²SCAN", "program": "dft", "known_error": "In our tests on 21 metals, its reflectance near 633 nm missed the measured one by 4 percentage points in the median, but by 19 to 28 in copper, TiN and AuAl₂, and in an earlier test by 38 in VN."}, "notes": ["The spectrum is that of independent particles, without local fields or spin–orbit coupling. The free electrons' damping isn't calculated, but taken as 0.1 eV. The transitions between bands are smeared by 0.1 eV, and their lifetimes, which would smooth peaks and dips, are left out.", "A reflectance is a flat surface's at normal incidence, and the colour is that of its mirror reflection in daylight. They and ε are means over polarisations. The film is free-standing and has that mean ε, and the sunlight is AM1.5G. The sphere is far smaller than the wavelength, and a value for a range is a mean over photon energy.", "The lowest plasmon is taken as the first energy at which ε₁ rises through zero with an ε₂ under 2, or under 5 if that zero is sharp."], "values": {"unscreened_plasma_energy_of_free_electrons_eV": 5.87, "least_unscreened_plasma_energy_over_polarisations_eV": 3.45, "polarisation_of_plasmon_and_onset": "across c", "lowest_plasmon_eV": null, "interband_onset_eV": null, "reflectance_percent": {"450 nm": 74, "550 nm": 76, "633 nm": 77, "650 nm": 77}, "permittivity_at_633_nm": {"ε1": -26, "ε2": 53}, "interband_ε2": {"0.5 eV": 85, "0.75 eV": 70, "1 eV": 69, "1.25 eV": 61, "1.5 eV": 67, "2 eV": 50, "3 eV": 19, "5 eV": 5.6}, "plasmonic_quality_−ε1/ε2_at_633_nm": 0.49, "colour_CIELAB": {"L*": 90, "a*": -1, "b*": 2, "C*": 2}, "sunlight_absorbed_by_an_opaque_piece_percent": 25, "daylight_through_a_10_nm_film_percent": 7, "width_of_hyperbolic_range_eV": 0.0, "absorption_of_a_small_sphere_in_water_um2_per_um3": {"400 to 700 nm": 6.9, "700 to 1350 nm": 2.0}, "mean_interband_ε2_from_800_to_2500_nm": 68}, "structure": {"cell": {"a": 3.609, "c": 7.48}, "sites": [["Ni", "2a", 0, 0, 0], ["Ni", "2c", 0, 0.5, 0.25], ["Ru", "2b", 0, 0, 0.5], ["Ir", "2d", 0, 0.5, 0.75]], "relaxed_in": "r²SCAN", "starting_structure": "a calculated one from the Alexandria database"}, "ground_state": {"method": "r²SCAN", "program": "dft", "energy_above_hull_meV_per_atom": 41, "magnetic_order": "none"}, "notes_on_the_results": {"notes": ["The free electrons' plasma energy is 5.87 eV (6.8 across c and 3.4 along c). The plasmon is given for light polarised across c, where the crystal conducts best. That polarisation's ε₁ first rises through zero at 8.96 eV, but with an ε₂ of 2.4 that is too damped to count as a plasmon. With such a loss a zero counts only if its width is under a fifth of its energy, and this one's width is 3.11 eV. That polarisation has no plasmon up to 24 eV.", "For light polarised across c, the ε₂ of the transitions between bands is already over 1 at 0.3 eV, the lowest energy that is looked at, so no onset is given.", "The absorption of a small sphere of it in water has no strong, clear peak between 0.5 and 5 eV, but rises to 75 μm² per μm³ by 5 eV. The sphere's plasmon needs ε₁ near −3.5 and a small ε₂.", "From 0.51 eV to 1.76 eV, ε₁ is negative for one polarisation and positive for another. But to count as hyperbolic it has to be larger in size than ε₂ in both, and no such range is 0.05 eV wide. Within that stretch it comes nearest at 0.74 eV, where ε is −59 + 87i across c and 42 + 62i along c."]}, "run_times": {"this_property": ["r²SCAN single point with independent-particle optics (4 atoms, 1,152 k-points, 288-point k-mesh for the optics, 73 bands, k·p interpolation between the k-points): 53 s on 4 vCPUs (AMD EPYC)."]}}